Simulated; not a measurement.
{"step": "Ti(CH3CH(CH3)O)2* → Ti(CH3CH(CH3)O)(CH3C(CH3)O)* + H*", "face": "Al₃Ti(110)", "about": "Part of a network of reactions for the thermal atomic layer deposition of Al3Ti on itself. The slab was cut from the crystal at rev-vdW-DF2's lattice (a = 3.833, c = 8.610 Å), and is 8.1 Å thick, with its lowest 57% of atoms held and Al outermost. In rev-vdW-DF2 it had the lowest surface energy of 23 endings of 9 low-index faces that aren't polar, each in its smallest cell, at chemical potentials midway between those of the film's equilibria with its two neighbouring solids. In rev-vdW-DF2's tests of this slab with Cl, CO and an adatom, a finer k-mesh than the energies' moved an energy of adsorption by up to 0.03 eV (1.9%), a wider cell (where the site was the same) by 0.007 eV (0.5%), and more held layers by 0.07 eV (4.5%), where the percentages are of those energies' mean size.", "method": "Plane-wave PAW DFT in our DFT code. rev-vdW-DF2 made the structures and vibrations, from starts that learned potentials proposed, and r²SCAN+rVV10, optB88-vdW and RPBE are single points on those structures. optB88-vdW is close kin to rev-vdW-DF2, so their agreement shows little, and RPBE has no dispersion, so it binds large fragments too weakly. A star marks what is adsorbed. Each fragment is alone in its cell on a clean face, where a film that grows is crowded and rough. Energies are electronic, with no zero-point energy unless they say so. The slab is Al66Ti18, with its lowest 48 atoms held, in a cell of 1.40 nm² by 27.5 Å, with a dipole correction. Its k-mesh is 2×2 shifted for structures and 3×3 shifted for energies, which are extrapolated from a Gaussian smearing of 0.2 eV. Each energy had a search for lower electronic states. rev-vdW-DF2's also tested for a magnet, and the other methods have spin only where it found one. Wavenumbers are with the slab held still, so by the reduced mass the stretch of a bond to one of its atoms is too low, by up to about half where that atom is much the lighter. Reactants and products are each at their lowest found, and apart, from runs that aren't among those timed here. Atoms count as bonded within 1.22 times the sum of their covalent radii plus 0.1 Å, and hollows of different stacking aren't told apart.", "search": "The learned potential PET-MAD began 18 scans and 40 guesses with the bonds half made, and refined the lowest, which it also tried at 24 other places. Another learned potential climbed from 32 copies of the lowest tops. DFT tried 3 of the lowest paths, and a lower one may exist. Moves between sites and conformers are taken to be faster than the step. One calculator jumped between all these structures, which is the likely cause of any warning on its trajectory's energy.", "known_errors": ["Against 15 barriers of small molecules on Ru, Rh, Ir and NiAl, derived from measurements (three are those of functionals that match molecular beams, one of them RPBE), the mean absolute error was 0.41 eV (46% of the mean size) in rev-vdW-DF2, 0.50 (55%) in r²SCAN+rVV10, 0.35 (39%) in optB88-vdW and 0.16 (18%) in RPBE. On average rev-vdW-DF2 put the 7 from the gas 0.56 eV (77%) too low, the 5 splittings on the surface 0.29 eV (31%) too low and the 3 recombinations 0.28 eV (22%) too high. In rev-vdW-DF2, 29 differences between them of over 0.2 eV (0.87 on average) were 58% off, and 86% had the right sign. So rev-vdW-DF2 missed our pass mark (0.2 eV and 25%, with differences under 50% off and 85% right in sign). RPBE met it. Trends between faces are barely tested. No measured case had a halogen, a precursor or a large ligand, or was on Mo or a silicide.", "In all 26 whole reactions that were checked against tabulated enthalpies (of metal halides, carbonyls and RuO₄), all four methods put the way from the gaseous precursor to the film too far uphill, by a mean 1.6 to 1.9 eV a molecule (47% to 57% of the mean size). Their spread doesn't show this error, and how it's shared among the steps is unknown.", "A random 162 steps were searched again on PET-MAD alone, about three times as hard and from another seed. In rev-vdW-DF2 its top was over 0.1 eV lower (about 14% of a typical barrier) in 24, and that much higher in 11. Only 10 of the lower ones were converged saddles that lead to the products, and those were at most 0.5 eV lower.", "As a test of the program alone, VASP made r²SCAN+rVV10 single points on the same structures for 1099 steps of smaller fragments without spin. Its barriers differed from our DFT code's by a mean 0.004 eV (0.6% of their mean size), and by at most 0.03."], "outcome": "The top is a saddle that was converged on DFT's forces, with a negative curvature along its mode. DFT relaxations from its two sides gave the structures before and after it. Those could stop at 0.05 eV/Å, so either may be a shelf and no true minimum.", "top_above_the_reactants_eV": {"rev-vdW-DF2": 0.89, "r²SCAN+rVV10": 1.04, "optB88-vdW": 0.94, "RPBE": 1.07, "range": "0.18 eV, 18% of their mean size (0.15 eV without RPBE)"}, "reaction_energy_eV": {"rev-vdW-DF2": 0.65, "r²SCAN+rVV10": 0.74, "optB88-vdW": 0.65, "RPBE": 0.9, "range": "0.25 eV, 34% of their mean size (0.09 eV without RPBE)", "signs": "agree"}, "rates": {"about": "By transition-state theory, at kT/h over the highest in free energy of the top and the two sides, with no tunnelling, diffusion or count of equivalent paths. Where two fragments meet, a constant is per site, and is to be multiplied by both coverages. The adsorbate's atoms vibrate harmonically on a rigid slab, with imaginary modes and those under 50 cm⁻¹ raised to that, which understates the entropy of what is loosely bound.", "°C": [200, 300, 400], "forward": {"rev-vdW-DF2_zero_point_change_to_the_top_eV": -0.16, "rev-vdW-DF2_prefactor_over_the_top_at_300_°C_per_s": "7.7e+11", "log10_rate_constant_per_s": {"rev-vdW-DF2": [4.0, 5.4, 6.4], "r²SCAN+rVV10": [2.5, 4.1, 5.3], "optB88-vdW": [3.5, 5.0, 6.1], "RPBE": [2.1, 3.8, 5.1], "range": [1.9, 1.6, 1.3], "range_without_RPBE": [1.5, 1.3, 1.1]}}, "backward": {"rev-vdW-DF2_zero_point_change_to_the_top_eV": 0.01, "rev-vdW-DF2_prefactor_over_the_top_at_300_°C_per_s": "8.3e+12", "log10_rate_constant_per_s": {"rev-vdW-DF2": [10.2, 10.7, 11.0], "r²SCAN+rVV10": [9.7, 10.2, 10.7], "optB88-vdW": [9.7, 10.3, 10.7], "RPBE": [11.0, 11.3, 11.6], "range": [1.3, 1.1, 0.9], "range_without_RPBE": [0.5, 0.5, 0.3]}}}, "in_rev-vdW-DF2": {"apart": {"Ti(CH3CH(CH3)O)2*": "Ti to 4 Al and 1 Ti; O to 1 Al (×2)", "Ti(CH3CH(CH3)O)(CH3C(CH3)O)*": "Ti to 4 Al and 1 Ti; O to 1 Al (×2); C to 1 Al", "H*": "H to 2 Al and 1 Ti"}, "along_the_path": {"before": {"eV_against_the_top_on_the_structures_mesh": -0.8, "parting_C6–H7_Å": 1.11, "bonded": "Ti to 4 Al and 1 Ti; O to 1 Al (×2)"}, "top": {"eV_against_the_top_on_the_structures_mesh": 0.0, "parting_C6–H7_Å": 1.59, "bonded": "Ti to 4 Al and 1 Ti; O to 1 Al (×2)"}, "after": {"eV_against_the_top_on_the_structures_mesh": -0.34, "parting_C6–H7_Å": 2.39, "bonded": "Ti to 4 Al and 1 Ti; H to 1 Al; O to 1 Al (×2)"}}, "at_the_top": {"bonds_to_the_slab_Å": {"Ti1–Ti(s)": [2.66], "Ti1–Al(s)": [2.7, 2.8, 2.88, 3.02], "O12–Al(s)": [1.92], "O23–Al(s)": [1.92]}, "own_bonds_Å": {"Ti1–C6": 2.22, "C2–C6": 1.51, "Ti1–H7": 1.8, "C6–C8": 1.51, "Ti1–O12": 2.01, "C6–O12": 1.42, "C13–C17": 1.52, "C17–C19": 1.52, "Ti1–O23": 1.99, "C17–O23": 1.46}, "bader_charge_e": -0.95, "bader_charges_e": {"Ti1": 1.18, "C2": 0.02, "C6": 0.3, "C8": 0.03, "O12": -1.28, "C13": 0.02, "C17": 0.47, "C19": 0.01, "O23": -1.32}, "work_function_eV": {"clean": 4.3, "with_it": 3.43}, "d_band_centre_of_the_bonded_atoms_when_clean_eV": 1.23, "largest_move_of_a_slab_atom_Å": 0.16, "wavenumbers_cm-1": "893i 37 65 71 79 97 114 139 150 161 183 208 228 237 246 274 284 303 329 365 397 426 445 489 525 547 765 809 897 907 915 918 931 945 984 1065 1087 1125 1149 1165 1190 1316 1325 1348 1350 1362 1365 1404 1423 1424 1425 1427 1435 1443 1447 1598 2884 2914 2921 2925 2927 2933 2971 2991 3003 3004 3008 3008 3011", "structure_Å": "Ti1 0.00 0.00 1.31; C2 0.80 -0.57 4.08; H3 1.72 -0.93 4.59; H4 -0.02 -0.57 4.80; H5 1.01 0.47 3.76; C6 0.48 -1.47 2.90; H7 -0.81 -1.46 1.99; C8 0.27 -2.92 3.26; H9 0.02 -3.52 2.37; H10 -0.55 -3.02 3.98; H11 1.19 -3.34 3.71; O12 1.45 -1.28 1.87; C13 -2.97 1.06 3.43; H14 -3.74 1.30 2.68; H15 -3.38 1.27 4.43; H16 -2.75 -0.02 3.35; C17 -1.71 1.89 3.20; H18 -0.96 1.61 3.95; C19 -1.95 3.39 3.27; H20 -2.72 3.70 2.55; H21 -2.28 3.66 4.28; H22 -1.02 3.94 3.04; O23 -1.13 1.53 1.91; Ti(s) 0.10 0.16 -1.34; Al(s) -1.32 -2.00 0.07; Al(s) 1.47 2.27 -0.02; Al(s) 1.51 -2.03 0.11; Al(s) -1.31 2.29 0.16"}}, "doubts": ["Some of these results are doubtful; see the notes after them."], "notes_on_the_results": {"doubts": ["Ti(CH3CH(CH3)O)2* has a moment in r²SCAN+rVV10 that differs from rev-vdW-DF2's by over 2 μB, so that energy may include the slab's own magnetism.", "Ti(CH3CH(CH3)O)(CH3C(CH3)O)* has a moment in r²SCAN+rVV10 that differs from rev-vdW-DF2's by over 2 μB, so that energy may include the slab's own magnetism.", "Ti(CH3CH(CH3)O)(CH3C(CH3)O)* had the program's warning on its electronic state: unconfirmed state."]}, "run_times": ["a search for a fragment's poses with the learned potential PET-MAD (107 atoms): 957 s on 16 vCPUs (AMD EPYC).", "a search for a step's saddles with the learned potential PET-MAD (107 atoms): 991 s on 16 vCPUs (Intel Xeon).", "rev-vdW-DF2 search for a saddle and its ends in our DFT code, with the learned potential PET-MAD choosing the steps (107 atoms): 2,792 s on 16 vCPUs (Intel Xeon).", "rev-vdW-DF2 relaxation of a slab in our DFT code (84 atoms): 22 s on 16 vCPUs (AMD EPYC).", "rev-vdW-DF2 single point on a slab in our DFT code, with a search for lower electronic states, 3 runs (84 to 107 atoms): 15 to 301 s each on 16 vCPUs (AMD EPYC, Intel Xeon).", "r²SCAN+rVV10 single point on a slab in our DFT code, with a search for lower electronic states, 2 runs (84 to 107 atoms): 85 to 714 s each on 16 vCPUs (AMD EPYC, Intel Xeon).", "optB88-vdW single point on a slab in our DFT code, with a search for lower electronic states, 2 runs (84 to 107 atoms): 29 to 68 s each on 16 vCPUs (AMD EPYC, Intel Xeon).", "RPBE single point on a slab in our DFT code, with a search for lower electronic states, 2 runs (84 to 107 atoms): 21 to 58 s each on 16 vCPUs (AMD EPYC).", "searches for saddles and their ends with a learned potential, and not DFT (107 atoms): 52 s on one shared H100.", "rev-vdW-DF2 force constants of an adsorbate by finite differences in our DFT code, 4 runs (107 atoms): 416 to 705 s each on 16 vCPUs (AMD EPYC, Intel Xeon)."]}